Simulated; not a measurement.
{"formula": "Pd3PtS4", "space_group": "P4_2/m", "property": "orbital make-up of the electronic states", "method": {"name": "r²SCAN, with Löwdin's projections of the states", "program": "our DFT code", "known_error": "In our tests on 61 crystals, our DFT code and VASP agreed within 0.05 eV on a centre and 1 point on a share nine times in ten, but another choice of orbitals often changes a share by 10 to 60% of itself, and typically moves a centre by 0.1 eV, or by 0.3 for an early metal's d and 0.7 for a metal's p."}, "notes": ["Our DFT code projects the states on free atoms' orbitals, made orthogonal by Löwdin's method, and our own script averages over energy, so counts and shares are approximate.", "A shell's centre is the mean energy of the middle 80% of its filled states, over all its element's atoms, and its marks are the means around their 10% and 90% points. Its count includes its share of the bonds, so a formally empty shell has one too.", "Energies are from the valence-band top, and states are counted down to −12 eV, or −17 for S 3p. A shell may have gaps between its marks, so its centre is a mean and needn't be a level. Weight in a distant band can pull a mark far out, and the centre too.", "The shares of the highest filled and the lowest empty state are means over any states that are degenerate with them. Those within 0.3 eV can differ, since a flatter band nearby can outweigh that state.", "The rest of the states lies in shells that aren't named, such as most elements' outer s, or in no orbital, as between the atoms. Most metals' empty p shells aren't projected on, so their neighbours' counts and shares take in part of that weight.", "These states are calculated without spin–orbit coupling, which would split Pt 5d, and could mix or swap the make-up of the band edges.", "The remaining notes are on the crystal's structure and ground state.", "The ground state's two gaps alone don't show whether spin–orbit coupling has inverted the bands.", "With spin–orbit coupling a gap in r²SCAN is usually too narrow, unless the bands are inverted, so it needn't be nearer the real one than the gap without."], "caution": "The crystal's structure or ground state is in some doubt; see the notes after the results.", "structure": {"cell": {"a": 6.455, "c": 6.647}, "sites": [["Pd", "2c", 0, 0.5, 0], ["Pd", "4j", 0.47, 0.2549, 0], ["Pt", "2e", 0, 0, 0.25], ["S", "8k", 0.1925, 0.3057, 0.2285]], "relaxed_in": "r²SCAN", "starting_structure": "a calculated one, made by putting other elements into a structure from the Materials Project or the Crystallography Open Database and relaxing it with the learned potential PET-OMat"}, "values": {"filled_shells": {"Pd 4d": {"electrons_per_atom": 8.9, "centre_eV": -2.63, "lower_mark_eV": -5.5, "upper_mark_eV": -0.9}, "Pt 5d": {"electrons_per_atom": 8.6, "centre_eV": -2.84, "lower_mark_eV": -6.0, "upper_mark_eV": -0.8}, "S 3p": {"electrons_per_atom": 4.4, "centre_eV": -4.07, "lower_mark_eV": -6.4, "upper_mark_eV": -0.9}}, "shares_within_0.3_eV_of_the_valence_band_top_percent": {"Pt 5d": 51, "Pd 4d": 24, "S 3p": 15, "the rest": 10}, "shares_within_0.3_eV_of_the_conduction_band_bottom_percent": {"Pd 4d": 38, "S 3p": 32, "Pt 5d": 16, "the rest": 14}, "shares_of_the_highest_filled_state_percent": {"Pt 5d": 77, "S 3p": 12, "Pd 4d": 1, "the rest": 9}, "shares_of_the_lowest_empty_state_percent": {"Pd 4d": 39, "S 3p": 27, "Pt 5d": 20, "the rest": 14}}, "ground_state": {"method": "r²SCAN", "program": "our DFT code", "energy_above_hull_meV_per_atom": 4, "magnetic_order": "none"}, "notes_on_the_results": {"notes": ["The remaining notes are on the crystal's structure and ground state.", "In r²SCAN, a gap as narrow as this crystal's is often half the real one, or less."]}, "run_times": {"this_property": ["Our DFT code, r²SCAN single point with density of states (16 atoms, 5×5×5 k-mesh, 9×9×9 k-mesh for the density of states): 21 s on 16 vCPUs (AMD EPYC)."]}}